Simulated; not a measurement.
{"formula": "LuAu2", "space_group": "I4/mmm", "property": "relaxed structure and ground state", "method": {"name": "revPBE+D3", "program": "dft", "in_general": "The crystal is relaxed with density functional theory in a plane-wave PAW code, using revPBE+D3, with spin. That is revPBE, a GGA functional, with the D3(BJ) correction for dispersion forces. DFT starts from a learned potential's guess (PET-MAD or PET-OMat) where that lies near the starting structure, and from the starting structure too where the guess goes far. A few collinear magnetic orders are tried wherever a moment survives, and the relaxation keeps the starting symmetry unless such an order lowers it. All this is at 0 K, for perfectly ordered crystals, without zero-point energy, spin–orbit coupling or a Hubbard U."}, "values": {"volume_Å3_per_atom": 19.24, "density_g_per_cm3": 16.37, "formation_energy_eV_per_atom": -0.846, "band_gap_eV": 0.0, "magnetic_order": "none"}, "structure": {"cell": {"a": 3.605, "c": 8.879}, "sites": [["Lu", "2a", 0, 0, 0], ["Au", "4e", 0, 0, 0.335]], "relaxed_in": "revPBE+D3", "starting_structure": "a calculated one from the Materials Project", "before_relaxation": {"space_group": "I4/mmm", "cell": {"a": 3.645, "c": 8.897}, "sites": [["Lu", "2a", 0, 0, 0], ["Au", "4e", 0, 0, 0.3361]]}}, "notes_on_the_results": {"notes": ["Relaxed LuAu₂: space group I4/mmm, 3 atoms in the primitive cell, 19.24 Å³ per atom, 16.37 g/cm³", "Neighbours: Lu has 10 Au (8 at 2.94 and 2 at 2.97 Å) and 4 Lu at 3.61 Å. Au has 5 Au (1 at 2.93 and 4 at 2.96 Å) and 5 Lu (4 at 2.94 and 1 at 2.97 Å).", "Formation energy: −0.846 eV per atom, from hcp Lu (space group P6_3/mmc) and fcc Au (space group Fm-3m).", "Magnetism: no moments. No lower state came from starting with parallel spins.", "Band gap (revPBE+D3): none, so it is a metal. The density of states at the Fermi level, averaged over about 0.1 eV, is 0.32 per eV per atom."]}, "run_times": {"this_calculation": ["revPBE+D3 single point, 4 runs (3 atoms): from 4 s (147 k-points, spin-polarised) to 8 s (576 k-points, spin-polarised, light settings) on 4 vCPUs (Intel Xeon), summing to 25 s.", "revPBE+D3 relaxation, 2 runs (3 atoms): 7 s (600 k-points, 5 steps) and 21 s (3,888 k-points, 4 steps) on 4 vCPUs (Intel Xeon).", "revPBE+D3 single point with band energies (3 atoms, 864 k-points, bands at 336 k-points): 9 s on 4 vCPUs (Intel Xeon).", "s-dftd3, D3 dispersion energies at several volumes (3 atoms): 1 s on 4 vCPUs (Intel Xeon).", "Together these used 4.2 vCPU-minutes."]}}